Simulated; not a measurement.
{"formula": "La6YAg5", "space_group": "Cmmm", "property": "plasma frequency and Fermi velocity", "method": {"name": "r²SCAN", "program": "The DFT code and BoltzTraP2 26.3.1", "known_error": "In our tests on 28 metals, its plasma frequencies missed the measured ones by 13% in the median and were mostly too high, most of all in the magnets Fe and FeSn, at 1.7 and 2.6 times the measured."}, "notes": ["BoltzTraP2 interpolated the bands from 707 irreducible k-points. The sums over the Fermi surface are at 300 K, without spin–orbit coupling. The plasma frequency is Drude's, unscreened. All electrons are taken to have one mean free path λ, which isn't calculated. Correlations that make electrons heavier are left out."], "values": {"plasma_frequency_eV": 2.3, "rms_fermi_velocity_1e5_m_per_s": 2.81, "resistivity_times_mean_free_path_1e-16_ohm_m2": 28.2, "lowest_plasma_frequency_eV": 2.2, "highest_plasma_frequency_eV": 2.44, "resistivity_times_mean_free_path_along_best_axis_1e-16_ohm_m2": 25.8, "resistivity_times_mean_free_path_along_worst_axis_1e-16_ohm_m2": 30.3}, "structure": {"cell": {"a": 5.344, "b": 16.645, "c": 7.748}, "sites": [["La", "4k", 0, 0, 0.2786], ["La", "8n", 0, 0.322, 0.2452], ["Y", "2b", 0.5, 0, 0], ["Ag", "2c", 0.5, 0, 0.5], ["Ag", "4i", 0, 0.14, 0], ["Ag", "4j", 0, 0.1678, 0.5]], "relaxed_in": "r²SCAN", "starting_structure": "a calculated one from the Alexandria database"}, "ground_state": {"method": "r²SCAN", "program": "dft", "energy_above_hull_meV_per_atom": 70, "magnetic_order": "none"}, "notes_on_the_results": {"notes": ["The plasma frequency is 2.44 eV along a, 2.24 along b and 2.20 along c, with a root mean square of 2.30. On their own k-mesh, these sums have 0.74 states per eV and atom at the Fermi level.", "The resistivity times λ is 25.8 × 10⁻¹⁶ Ω m² along a, 28.8 along b and 30.3 along c, with a harmonic mean of 28.2."]}, "run_times": {"this_property": ["r²SCAN single point with band energies, 7 runs (12 atoms, 144 k-points): from 19 s (bands at 50 k-points) to 80 s (bands at 707 k-points) on 16 vCPUs (Intel Xeon), summing to 4.9 min.", "BoltzTraP2, band interpolation and Boltzmann transport, 4 runs (12 atoms, 11 bands): from 3 s (285 irreducible k-points) to 4 s (707 irreducible k-points) on 4 vCPUs (AMD EPYC), summing to 15 s.", "Together these used 79 vCPU-minutes."]}}